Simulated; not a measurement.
{"formula": "Cu2CdGeSeS3", "space_group": "Cm", "property": "electronic permittivity and Born charges", "method": {"name": "HSE06 perturbation theory, with the ions held, on the structure from r²SCAN", "program": "dft", "known_error": "In our tests of HSE06 on 19 crystals without moments, the electronic permittivity was typically 2% from the measured one, and at worst 35% too low."}, "notes": ["Those differ slightly, which adds to the error of any difference between the runs, and can by itself fail a check.", "The structure's stability wasn't tested in HSE06.", "The remaining notes are on the crystal's structure and ground state.", "r²SCAN puts Cu's and Ag's filled d levels too high, so such a compound's gap is typically 0.6 to 1.1 eV too narrow, and can close."], "caution": "Some of these results are doubtful; see the notes after them.", "values": {"electronic_permittivity": null, "refractive_index": null, "principal_refractive_indices": null, "birefringence": null, "reflectance_below_the_gap": null, "electronic_polarisability_Å3_per_formula_unit": null, "electronic_permittivity_tensor": null, "born_charges_e": null}, "structure": {"cell": {"a": 7.872, "b": 7.862, "c": 6.581, "beta": 126.17}, "sites": [["Cu", "4b", 0, 0.2353, 0], ["Cd", "2a", 0.4909, 0, 0.4775], ["Ge", "2a", 0.9838, 0, 0.4829], ["Se", "2a", 0.3571, 0, 0.762], ["S", "2a", 0.8914, 0, 0.7488], ["S", "4b", 0.3561, 0.2743, 0.2184]], "relaxed_in": "r²SCAN", "starting_structure": "a calculated one from the Open Quantum Materials Database"}, "ground_state": {"method": "r²SCAN", "program": "dft", "energy_above_hull_meV_per_atom": 14, "magnetic_order": "none"}, "notes_on_the_results": {"notes": ["The numbers that follow are only as calculated, and are too unsure to count as results. The response to a field didn't converge with the k-points of our usual mesh, and a run on a finer one gave no result.", "Electronic permittivity ε∞, with the ions held: 6.69 along b, and from 6.78 to 7.13 in the plane of a and c, with a mean of 6.87. Well below the gap and above the vibrations, the mean gives a refractive index of 2.620, and the birefringence is 0.085.", "Born charges in e, as means over directions: Cu +0.83, Cd +2.35 (principal values +1.88, +2.57 and +2.59), Ge +2.85, Se −1.51 (principal values −2.06, −1.45 and −1.03), S1 −1.76 (principal values −2.49, −1.66 and −1.14), S2 −1.79 (principal values −2.50, −1.66 and −1.21).", "Where the gap without exact exchange is narrow or closed, as it is here, HSE06's electronic permittivity can be far off."]}, "run_times": {"this_property": ["HSE06 single point (8 atoms, 60 k-points): 30 s on 16 vCPUs (Intel Xeon).", "HSE06 DFPT permittivity and Born charges with their ground state (8 atoms, 60 k-points): 13 min on 16 vCPUs (AMD EPYC).", "r²SCAN DFPT permittivity and Born charges with their ground state (8 atoms, 60 k-points): 96 s on 16 vCPUs (AMD EPYC).", "r²SCAN DFPT permittivity and Born charges with their ground state (8 atoms, 245 k-points, further k-points of its own for the field's response): 9.6 min on 4 vCPUs (Intel Xeon Platinum 8488C).", "HSE06 DFPT permittivity and Born charges with their ground state, unfinished (8 atoms, 245 k-points): 10 h on 32 vCPUs (AMD EPYC).", "Together these used 325 vCPU-hours."]}}